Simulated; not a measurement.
{"formula": "Bi12GeO20", "space_group": "I23", "property": "relaxed structure and ground state", "method": {"name": "r²SCAN+D3", "program": "dft", "in_general": "The crystal is relaxed with density functional theory in a plane-wave PAW code, using r²SCAN+D3, with spin. That is r²SCAN, a meta-GGA functional, with the D3(BJ) correction for dispersion forces. DFT starts from a learned potential's guess (PET-MAD or PET-OMat) where that lies near the starting structure, and from the starting structure too where the guess goes far. A few collinear magnetic orders are tried wherever a moment survives, and the relaxation keeps the starting symmetry unless such an order lowers it. All this is at 0 K, for perfectly ordered crystals, without zero-point energy, spin–orbit coupling or a Hubbard U. D3 adds an attraction between pairs of atoms, whose strength goes by their elements and their numbers of neighbours. It is used with Becke–Johnson damping and without its three-body term. D4 has one, but its pair terms differ too, since they depend on charges and have other fitted numbers. In the binding between layers, chains or molecules, that difference outweighed the triples in about half of 38 crystals that we compared. For some elements the pairs' strength can change abruptly with the number of neighbours, which put steps of up to 75 meV per atom in the energies of their measured crystals as we scaled the cells. Such steps turned up with Cr, Mn, Fe, Co, Ni, Ge, Mo, Tc, Ru, Pd, In, Sn, W, Re, Tl and Pb, though seldom with some of them.", "caveats": ["Spin–orbit coupling, which is left out, may narrow this gap. In our tests on 266 insulators with bismuth, pooled over methods from PBE and r²SCAN to hybrids and G₀W₀, it took 0.45 eV off the gap in the median, and up to 1.7."]}, "notes": ["The dispersion term of r²SCAN+D3 can change abruptly with an atom's number of neighbours. As we scaled measured crystals' cells, this put steps of up to 5 meV per atom in the energies of some with Ge. We didn't check this crystal or its elements' references for such a step. One could make its cell and energy wrong."], "values": {"volume_Å3_per_atom": 15.73, "density_g_per_cm3": 9.28, "formation_energy_eV_per_atom": -1.405, "band_gap_eV": 2.92, "least_direct_gap_eV": 3.26, "magnetic_order": "none"}, "structure": {"cell": {"a": 10.126}, "sites": [["Bi", "24f", 0.0157, 0.1754, 0.6808], ["Ge", "2a", 0, 0, 0], ["O", "8c", 0.1008, 0.1008, 0.1008], ["O", "8c", 0.305, 0.305, 0.305], ["O", "24f", 0.0128, 0.3662, 0.2491]], "relaxed_in": "r²SCAN+D3", "starting_structure": "a measured one from the Crystallography Open Database", "before_relaxation": {"space_group": "I23", "cell": {"a": 10.145}, "sites": [["Bi", "24f", 0.0157, 0.1759, 0.6816], ["Ge", "2a", 0, 0, 0], ["O", "8c", 0.0977, 0.0977, 0.0977], ["O", "8c", 0.3019, 0.3019, 0.3019], ["O", "24f", 0.0145, 0.3655, 0.2477]]}}, "measured": ["Measured at an unlisted temperature: a = 10.145 Å (Abrahams et al., Journal of Chemical Physics 47, 4034, 1967; COD 1534137). The relaxed volume is 0.6% smaller. In the measured cell, the relaxed fractional coordinates put every atom within 0.06 Å of its measured place. One Ge atom's 4 nearest O in the measured crystal lie at a mean of 1.72 Å, and in the relaxed one the same atoms lie at a mean of 1.77 Å. Either the calculation or the measurement may be at fault, since published coordinates are often much less sure than the cell."], "notes_on_the_results": {"notes": ["Relaxed Bi₁₂GeO₂₀: space group I23, 33 atoms in the primitive cell, 15.73 Å³ per atom, 9.28 g/cm³", "Neighbours: Bi has 5 O (3 at 2.08 to 2.22 and 2 at 2.59 to 2.62 Å) [1 more O at 3.07 Å]. Ge has 4 O at 1.77 Å [GeO₄ tetrahedron]. O1 has 1 Ge at 1.77 Å and 3 Bi at 2.62 Å. O2 has 3 Bi at 2.22 Å. O3 has 3 Bi (1 at 2.08, 1 at 2.22 and 1 at 2.59 Å, the nearest two 119° apart). The shortest Bi–Bi distance is 3.57 Å and Bi–Ge 3.69 Å.", "Formation energy: −1.405 eV per atom, from rhombohedral Bi (space group R-3m), Ge (space group Fd-3m) and O₂ molecules.", "Magnetism: no moments survive from a start with parallel spins.", "Band gap (r²SCAN+D3): 2.92 eV, indirect, from Γ to H. The least direct gap is 3.26 eV, at a point near k = (0.58, 0.04, 0). Spin–orbit coupling, which is left out, may narrow this gap. In our tests on 266 insulators with bismuth, pooled over methods from PBE and r²SCAN to hybrids and G₀W₀, it took 0.45 eV off the gap in the median, and up to 1.7. Here k is in the reciprocal axes of the conventional cell."]}, "run_times": {"this_calculation": ["r²SCAN+D3 single point (33 atoms, 3×3×3 k-mesh, spin-polarised): 86 s on 4 vCPUs (Intel Xeon).", "r²SCAN+D3 relaxation, 2 runs (33 atoms): 33 s (5×5×5 k-mesh, 2 steps) and 47 s (3×3×3 k-mesh, 7 steps) on 16 vCPUs (Intel Xeon).", "r²SCAN+D3 single point with band energies, 3 runs (33 atoms, 3×3×3 k-mesh): from 27 s (bands at 25 k-points) to 42 s (bands at 19 k-points) on 16 vCPUs, summing to 1.8 min.", "s-dftd3, D3 dispersion energies at several volumes (33 atoms): 1 s on 4 vCPUs (AMD EPYC).", "Together these used 56 vCPU-minutes."]}}